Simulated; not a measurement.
{"formula": "Sr3CaNp2N6", "space_group": "C2/m", "property": "orbital make-up of the electronic states", "method": {"name": "r²SCAN, with Löwdin's projections of the states", "program": "our DFT code", "known_error": "In our tests on 61 crystals, our DFT code and VASP agreed within 0.05 eV on a centre and 1 point on a share nine times in ten, but another choice of orbitals often changes a share by 10 to 60% of itself, and typically moves a centre by 0.1 eV, or by 0.3 for an early metal's d and 0.7 for a metal's p."}, "notes": ["Our DFT code projects the states on free atoms' orbitals, made orthogonal by Löwdin's method, and our own script averages over energy, so counts and shares are approximate.", "A shell's centre is the mean energy of the middle 80% of its filled states, over all its element's atoms, and its marks are the means around their 10% and 90% points. Its count includes its share of the bonds, so a formally empty shell has one too.", "What a shell has below the lowest energy that is counted, as in the 2s bands of N, O and F, is left out, so its count can be short.", "Energies are from the valence-band top, and states are counted down to −12 eV. A shell may have gaps between its marks, so its centre is a mean and needn't be a level. Weight in a distant band can pull a mark far out, and the centre too.", "In reality the 5f states of Np are much changed by spin–orbit coupling and by correlation, which are left out, so their figures are only a rough guide.", "The shares of the highest filled and the lowest empty state are means over any states that are degenerate with them. Those within 0.3 eV can differ, since a flatter band nearby can outweigh that state.", "The rest of the states lies in shells that aren't named, such as most elements' outer s, or in no orbital, as between the atoms. Most metals' empty p shells aren't projected on, so their neighbours' counts and shares take in part of that weight.", "The empty d shells of Sr and Ca are projected on for the shares, and not for the counts.", "The d shells of Sr, Ca and Np are wide enough to take in part of the neighbours' states, so their weight in the filled states can be too high.", "The remaining notes are on the crystal's structure and ground state.", "A partly filled 5f shell has several states in r²SCAN, and a calculation can end in one that is up to 0.1 eV per atom above the lowest, with another gap and another ranking of the magnetic orders.", "The ground state's moments on neptunium are the spins alone, without the orbital moments that spin–orbit coupling brings. The real moments on neptunium, and their order, may be quite different, or they may vanish.", "r²SCAN puts the filled 5f levels of neptunium too high and the empty ones too low, so the real gap may be much wider than r²SCAN's.", "With spin–orbit coupling a gap in r²SCAN is usually too narrow, so it needn't be nearer the real one than the gap without.", "r²SCAN can choose the wrong magnetic order, or give one to a crystal that really has none."], "caution": "The crystal's structure or ground state is in some doubt; see the notes after the results.", "values": {"filled_shells": {"Np 6d": {"electrons_per_atom": 1.9, "centre_eV": -2.96, "lower_mark_eV": -3.9, "upper_mark_eV": -1.7}, "Np 5f": {"electrons_per_atom": 3.8, "centre_eV": -1.18, "lower_mark_eV": -2.7, "upper_mark_eV": -0.1}, "N 2p": {"electrons_per_atom": 4.2, "centre_eV": -2.33, "lower_mark_eV": -3.5, "upper_mark_eV": -1.2}}, "shares_within_0.3_eV_of_the_valence_band_top_percent": {"Np 5f": 78, "N 2p": 14, "Sr 4d": 4, "Np 6d": 2, "Ca 3d": 1, "the rest": 2}, "shares_within_0.3_eV_of_the_conduction_band_bottom_percent": {"Np 5f": 57, "Sr 4d": 22, "Np 6d": 11, "N 2p": 4, "Ca 3d": 2, "the rest": 2}, "shares_of_the_highest_filled_state_percent": {"Np 5f": 76, "N 2p": 17, "Sr 4d": 3, "Np 6d": 2, "the rest": 2}, "shares_of_the_lowest_empty_state_percent": {"Sr 4d": 48, "Np 6d": 27, "Np 5f": 12, "Ca 3d": 9, "N 2p": 3, "the rest": 1}}, "structure": {"cell": {"a": 15.186, "b": 3.669, "c": 7.345, "beta": 105.41}, "sites": [["Sr", "2a", 0, 0, 0], ["Sr", "4i", 0.337, 0, 0.6606], ["Ca", "2c", 0, 0, 0.5], ["Np", "4i", 0.3321, 0, 0.1766], ["N", "4i", 0.1655, 0, 0.6167], ["N", "4i", 0.1887, 0, 0.0822], ["N", "4i", 0.4723, 0, 0.2378]], "relaxed_in": "r²SCAN", "starting_structure": "a calculated one from the Alexandria database"}, "ground_state": {"method": "r²SCAN", "program": "our DFT code", "energy_above_hull_meV_per_atom": 7, "magnetic_order": "antiferromagnetic"}, "notes_on_the_results": {"notes": ["The remaining notes are on the crystal's structure and ground state.", "In its magnetic order, a distortion strains the crystal by up to 0.2% and shifts atoms by up to 0.03 Å, which is averaged out in the structure that is given.", "The ground state's band edges weren't searched for again with spin–orbit coupling, so its gap with that may be too wide."]}, "run_times": {"this_property": ["Our DFT code, r²SCAN single point with density of states, with its SCF unconverged, 2 runs (48 atoms, 48 k-points, 252-point k-mesh for the density of states, spin-polarised): 9.1 to 19 min each on 16 vCPUs.", "Our DFT code, r²SCAN single point with density of states, 2 runs (48 atoms, 48 k-points, 252-point k-mesh for the density of states, spin-polarised): 29 to 32 min each on 32 vCPUs (Intel Xeon).", "Together these used 40 vCPU-hours.", "Of these, the runs added for the analysis of the shells (methods run: r²SCAN) used 22 vCPU-hours.", "Of these, the runs added for the analysis of the band edges (methods run: r²SCAN) used 18 vCPU-hours.", "A calculation may also rest on runs that weren't added for it."]}}